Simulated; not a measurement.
{"formula": "Mn2GeSe4", "space_group": "I-42m", "property": "band gap and magnetic moments under pressure", "method": {"name": "r²SCAN+rVV10, from cells of slightly less and more volume with the shape and atoms relaxed, at 0 K", "program": "dft", "known_error": "In our tests of r²SCAN on nine mostly stiff crystals without moments, the gap's dE/d ln V was on average 1.0 eV from the measured one and its dE/dP 7 meV per GPa, though a soft crystal's error per GPa can be many times that, and those tests say nothing of a magnet's slopes."}, "notes": ["The remaining notes are on the crystal's structure and ground state.", "Without a U, the gap in r²SCAN+rVV10 of a compound with moments on an open d shell can be several times too narrow.", "r²SCAN+rVV10 can choose the wrong magnetic order, or give one to a crystal that really has none."], "structure": {"cell": {"a": 5.802, "c": 10.651}, "sites": [["Mn", "4d", 0, 0.5, 0.25], ["Ge", "2a", 0, 0, 0], ["Se", "8i", 0.2479, 0.2479, 0.1143]], "relaxed_in": "r²SCAN+rVV10", "starting_structure": "a calculated one from the Alexandria database"}, "values": {"gap_slope_with_pressure_meV_per_GPa": -47.9, "gap_slope_with_log_volume_eV": 1.46, "least_direct_gap_slope_with_log_volume_eV": 2.13, "log_moment_slope_with_log_volume": 0.18, "hydrostatic_bulk_modulus_GPa": 30.6}, "ground_state": {"method": "r²SCAN+rVV10", "program": "dft", "energy_above_hull_meV_per_atom": 23, "band_gap_eV": 1.57, "magnetic_order": "antiferromagnetic"}, "notes_on_the_results": {"notes": ["With 2% less and more volume (steps of 0.02 in ln V), and the shape and atoms relaxed, in the same magnetic order, the pressure changes by +0.62 and −0.60 GPa, which is a bulk modulus of 30.6 GPa. Each 1% of volume changes a by 0.59% and c by −0.18%.", "The r²SCAN+rVV10 gap changes by −31 meV when squeezed and by +28 meV when stretched, so dE/d ln V is 1.46 eV and dE/dP is −47.9 meV per GPa.", "The least direct gap changes by −43 meV when squeezed and by +42 meV when stretched, so its dE/d ln V is 2.13 eV and its dE/dP is −69.6 meV per GPa.", "The integral of the spin density's size, which is 1.34 μB per atom, changes by −0.36% when squeezed and by +0.35% when stretched, so d ln m/d ln V is 0.18.", "The remaining notes are on the crystal's structure and ground state.", "Another structure of this formula, a measured one (COD 1536321) in space group Pnma, lies 21 meV per atom below the crystal."]}, "run_times": {"this_property": ["r²SCAN+rVV10 relaxation in a fixed cell, 7 runs (7 atoms, 245 k-points, spin-polarised): from 12 s (1 step) to 20 s (4 steps) on 16 vCPUs (AMD EPYC), summing to 1.8 min.", "r²SCAN+rVV10 single point with band energies, 3 runs (7 atoms, 245 k-points, bands at 47 k-points, spin-polarised): 7 to 13 s each on 16 vCPUs (AMD EPYC), summing to 32 s.", "Together these used 37 vCPU-minutes."]}}